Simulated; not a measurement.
{"formula": "Nb2P5", "space_group": "Pnma", "property": "plasma frequency and Fermi velocity", "method": {"name": "r²SCAN", "program": "The DFT code and BoltzTraP2 26.3.1", "known_error": "In our tests on 28 metals, its plasma frequencies missed the measured ones by 13% in the median and were mostly too high, most of all in the magnets Fe and FeSn, at 1.7 and 2.6 times the measured."}, "notes": ["BoltzTraP2 interpolated the bands from 230 irreducible k-points. The sums over the Fermi surface are at 300 K, without spin–orbit coupling. The plasma frequency is Drude's, unscreened. All electrons are taken to have one mean free path λ, which isn't calculated. Correlations that make electrons heavier are left out."], "structure": {"cell": {"a": 16.745, "b": 3.383, "c": 7.916}, "sites": [["Nb", "4c", 0.0952, 0.25, 0.1647], ["Nb", "4c", 0.2736, 0.25, 0.1737], ["P", "4c", 0.022, 0.25, 0.8798], ["P", "4c", 0.0403, 0.25, 0.4626], ["P", "4c", 0.1155, 0.25, 0.6844], ["P", "4c", 0.3153, 0.25, 0.4973], ["P", "4c", 0.3149, 0.25, 0.847]], "relaxed_in": "r²SCAN", "starting_structure": "a calculated one from the Materials Project"}, "values": {"plasma_frequency_eV": 2.5, "rms_fermi_velocity_1e5_m_per_s": 2.91, "resistivity_times_mean_free_path_1e-16_ohm_m2": 24.9, "lowest_plasma_frequency_eV": 2.38, "highest_plasma_frequency_eV": 2.56, "resistivity_times_mean_free_path_along_best_axis_1e-16_ohm_m2": 22.6, "resistivity_times_mean_free_path_along_worst_axis_1e-16_ohm_m2": 26.9}, "ground_state": {"method": "r²SCAN", "program": "dft", "energy_above_hull_meV_per_atom": 19, "magnetic_order": "none"}, "notes_on_the_results": {"notes": ["The plasma frequency is 2.56 eV along c, 2.56 along a and 2.38 along b, with a root mean square of 2.50.", "The resistivity times λ is 22.6 × 10⁻¹⁶ Ω m² along c, 25.6 along b and 26.9 along a, with a harmonic mean of 24.9."]}, "run_times": {"this_property": ["r²SCAN single point with band energies, 5 runs (28 atoms, 108 k-points): from 12 s (bands at 45 k-points) to 41 s (bands at 320 k-points) on 16 vCPUs (AMD EPYC), summing to 2.6 min.", "BoltzTraP2, band interpolation and Boltzmann transport, 3 runs (28 atoms, 8 bands): from 3 s (45 irreducible k-points) to 4 s (230 irreducible k-points) on 4 vCPUs (AMD EPYC), summing to 10 s.", "Together these used 42 vCPU-minutes."]}}